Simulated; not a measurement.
{"material": "amorphous SiO₂/largely crystalline HfO₂ with an oxide layer of 75% Y and 25% Li", "family": "dipole layers between amorphous silica and largely crystalline hafnia", "design": {"dopant": "Li", "codopant": "Y", "share": 75}, "added_cations_1e14_per_cm2": {"Li": 1.81, "Y": 5.44}, "method": "Learned potentials made this structure. NEP89 quenched the two films, and PET-MAD relaxed them, and then, with every mass set to 25 u, melted the middle of the stack at 5000 K, held it at 3200 K for 4.5 ps, cooled it to 1400 K in 9 ps and then to 100 K, and relaxed it. r²SCAN at 500 eV (PAW, Γ point, dipole correction) then relaxed it for up to 12 steps, towards 0.12 eV/Å. Atoms tagged 0 stayed where the potentials put them, and those tagged 2 moved as one body. The undoped stacks' and crystalline oxides' values were calculated beforehand in the DFT code, with the same PAW files. A threshold shift is the vacuum step of a blank, which is the same stack with a layer of HfO₂, less this stack's.", "check_against_measurements": "This method missed its check: for six elements, differences between mean shifts were 0.32 V off, where 0.25 was allowed and predicting no change gives 0.44. That supports a large change's direction, and not its size. The other quantities are unchecked. No measured shift was compared for Li. Measured with Y alone, in other stacks: −0.14 V for 0.1 nm of its oxide, and −0.22 V for 0.7 nm (Zheng et al., IEEE Transactions on Electron Devices, 2022).", "limits": "There is no silicon channel, gate metal or fixed charge, and the layer was put at the interface by hand. The potentials have no explicit long-range electrostatics. PET-MAD's energies favour large dipoles more than r²SCAN's do, so it probably exaggerates differences between layers. The slab's free faces can set its gap. The melt's height is fixed by an assumed volume for each oxide, which the added thickness mostly repeats.", "note": "This is one small glass. Its step scatters from glass to glass by 0.6 to 1.2 V, depending on the layer, so only the mean of many is a prediction. A state's shares are as the DFT code divides it among the atoms, and another division would give other shares.", "zero_of_the_shifts": "The blank only adds HfO₂ to HfO₂, which should shift nothing, yet its vacuum step lies 0.26 ± 0.05 V from that of the stack with no layer, for an unknown cause. So the zero of these shifts is unsure by about that much, and those from the blank were mostly more negative than the measured ones.", "threshold_shift_of_all_cells_V": {"mean": -0.529, "standard_error": 0.073, "cells": 128, "mean_from_the_stack_with_no_layer": -0.265}, "r2SCAN": {"vacuum_step_hafnia_less_silica_eV": -1.972, "slab_gap_eV": 4.069, "highest_filled_state_shares": {"O": 0.96, "Si": 0.01, "Hf": 0.03, "Y": 0.01, "Li": 0.0}, "lowest_empty_state_shares": {"O": 0.49, "Si": 0.0, "Hf": 0.49, "Y": 0.01, "Li": 0.0}, "threshold_shift_V": 0.881, "largest_force_left_eV_per_angstrom": 0.078, "dopants": {"Li": {"effective_coordination_number": 3.31, "oxygen_bond_angstrom": 1.945, "share_of_its_oxygens_on_Si": 0.17, "share_of_its_oxygens_on_Hf": 0.83}, "Y": {"effective_coordination_number": 5.27, "oxygen_bond_angstrom": 2.265, "share_of_its_oxygens_on_Si": 0.46, "share_of_its_oxygens_on_Hf": 0.65}}, "Si_O_Si_bridges": 41, "oxygens_on_one_Si": 14, "O_O_bonds": 0}, "structure_from_the_learned_potentials": {"cell_angstrom": [10.5, 10.5, 29.0], "elements": "O O O Si O O Si Si O O O O O O Si O O Si Si O O O Si O O Si Si Si Si O O O Si Si O O O O O O O O O Si O Si O O O O O O Si Si Si O Si O Si O Si O O Si O Si Si O O O O O O O Hf Hf O O O Hf O O O Hf O Hf Hf O O O O Hf O Hf O O Hf O Hf O Hf O O Hf O Hf O O O O O O Hf O O O O Hf Hf Hf O O O O O Hf O Hf O O O Hf Hf Hf O O Hf O Hf O O O O O Y Li O Y Y O O Y O Li Y O O O O O O Y", "tags": "010101000100110001111001111100000010100001110011001100111000000011110011212111122111122221111111211112222122122221112211222111121211211221221121111111111111111111", "positions_angstrom": [[1.491, 1.993, 8.909], [2.24, 4.212, 10.311], [9.067, 2.102, 5.403], [1.216, 6.365, 14.586], [9.126, 8.83, 7.561], [10.065, 6.316, 14.719], [10.117, 4.784, 8.285], [3.852, 3.66, 6.572], [1.049, 8.034, 7.628], [5.091, 8.567, 10.329], [8.272, 7.332, 5.56], [5.706, 0.946, 8.13], [7.245, 2.256, 9.742], [0.231, 10.201, 8.974], [5.2, 6.271, 7.187], [8.322, 10.027, 5.366], [3.523, 3.583, 8.132], [0.686, 0.943, 9.872], [9.87, 3.407, 11.016], [8.377, 3.385, 11.832], [9.787, 9.149, 12.153], [2.605, 4.09, 5.66], [10.39, 8.672, 8.563], [1.282, 0.23, 11.244], [9.2, 6.406, 12.065], [6.872, 3.174, 11.026], [6.449, 9.166, 10.982], [4.176, 2.031, 11.948], [1.323, 4.971, 6.034], [8.034, 4.657, 5.757], [4.728, 7.453, 6.181], [4.507, 6.543, 8.634], [7.152, 0.854, 8.881], [3.943, 8.838, 6.477], [2.68, 7.734, 10.305], [4.949, 4.838, 6.482], [9.91, 4.544, 9.857], [9.481, 3.463, 7.581], [6.614, 1.457, 5.684], [8.233, 0.871, 7.662], [0.058, 4.29, 5.295], [7.188, 10.198, 9.996], [10.418, 1.066, 13.387], [3.897, 7.9, 9.31], [1.112, 4.947, 7.662], [1.286, 8.006, 6.015], [10.0, 1.898, 10.464], [3.724, 2.072, 10.381], [4.82, 10.1, 6.05], [6.773, 6.34, 7.448], [6.381, 4.669, 10.83], [7.552, 7.966, 11.148], [9.26, 3.594, 5.964], [5.319, 1.043, 6.54], [2.74, 3.002, 9.421], [6.758, 8.071, 16.139], [0.424, 10.276, 12.602], [9.29, 6.03, 7.645], [9.034, 8.709, 5.936], [0.013, 8.662, 5.287], [8.076, 6.075, 6.564], [2.578, 8.879, 5.626], [1.52, 6.485, 5.537], [8.101, 0.973, 6.039], [6.148, 9.531, 12.548], [5.095, 10.261, 13.639], [9.241, 7.826, 11.343], [0.285, 3.914, 12.254], [3.565, 8.89, 8.056], [4.25, 2.17, 6.144], [1.518, 9.531, 13.574], [4.118, 0.494, 12.519], [6.896, 5.435, 23.007], [1.42, 2.948, 16.787], [4.184, 5.672, 23.107], [8.15, 1.426, 18.761], [3.238, 1.399, 18.077], [3.444, 9.796, 20.955], [3.228, 2.939, 12.901], [4.301, 1.77, 23.146], [8.208, 0.321, 23.149], [1.861, 3.571, 19.593], [7.283, 3.921, 19.757], [6.209, 4.088, 17.903], [9.713, 3.372, 14.798], [6.966, 7.363, 22.32], [1.402, 3.628, 21.538], [5.263, 7.385, 23.54], [10.482, 3.553, 23.126], [4.671, 3.352, 16.658], [4.975, 10.072, 17.476], [9.33, 4.849, 13.52], [1.62, 6.878, 13.089], [2.266, 9.636, 15.491], [8.187, 1.416, 20.76], [2.364, 6.77, 20.03], [9.559, 9.143, 22.942], [0.081, 7.592, 19.422], [1.467, 6.999, 17.952], [6.638, 2.016, 17.618], [2.969, 3.527, 17.971], [8.025, 8.121, 23.713], [8.311, 6.246, 21.176], [9.174, 5.172, 22.7], [5.691, 2.019, 21.713], [0.782, 1.275, 17.919], [2.715, 2.179, 22.064], [4.894, 5.46, 21.292], [1.512, 0.139, 19.514], [2.33, 5.085, 22.544], [2.979, 0.062, 23.306], [8.483, 9.076, 21.231], [6.386, 3.941, 21.558], [4.329, 6.427, 12.474], [0.809, 0.35, 16.158], [8.132, 7.503, 18.369], [10.258, 6.832, 23.186], [4.174, 8.999, 22.776], [6.217, 8.394, 17.952], [4.872, 1.301, 16.424], [4.632, 3.72, 23.621], [5.492, 0.08, 23.266], [8.019, 3.36, 22.605], [5.838, 0.695, 14.719], [7.513, 5.475, 14.101], [9.121, 8.904, 19.339], [4.615, 4.043, 19.218], [9.386, 1.864, 22.483], [9.586, 0.018, 18.283], [0.206, 0.415, 23.094], [4.47, 8.11, 19.024], [4.191, 6.102, 19.385], [6.828, 0.18, 21.64], [3.403, 9.915, 18.888], [10.455, 5.839, 17.469], [2.877, 7.413, 23.002], [1.688, 0.283, 21.573], [9.691, 2.549, 18.222], [1.294, 6.89, 21.795], [5.799, 8.834, 21.373], [0.307, 1.89, 21.074], [0.032, 5.173, 21.086], [0.836, 8.859, 21.909], [3.196, 0.94, 15.355], [2.583, 4.98, 12.245], [8.9, 1.817, 14.052], [7.983, 4.765, 17.255], [9.106, 5.475, 19.193], [3.12, 8.279, 12.348], [7.185, 9.971, 19.115], [2.266, 8.948, 17.546], [8.232, 6.534, 16.07], [1.738, 4.82, 14.508], [9.997, 3.867, 16.723], [6.434, 6.181, 12.289], [4.107, 9.127, 14.282], [5.834, 6.167, 18.169], [9.967, 7.835, 9.886], [1.703, 7.414, 15.739], [2.945, 5.615, 17.803], [5.795, 2.406, 11.993], [1.364, 2.536, 14.566]]}, "structure_after_r2SCAN": {"cell_angstrom": [10.5, 10.5, 29.0], "elements": "O O O Si O O Si Si O O O O O O Si O O Si Si O O O Si O O Si Si Si Si O O O Si Si O O O O O O O O O Si O Si O O O O O O Si Si Si O Si O Si O Si O O Si O Si Si O O O O O O O Hf Hf O O O Hf O O O Hf O Hf Hf O O O O Hf O Hf O O Hf O Hf O Hf O O Hf O Hf O O O O O O Hf O O O O Hf Hf Hf O O O O O Hf O Hf O O O Hf Hf Hf O O Hf O Hf O O O O O Y Li O Y Y O O Y O Li Y O O O O O O Y", "tags": "010101000100110001111001111100000010100001110011001100111000000011110011212111122111122221111111211112222122122221112211222111121211211221221121111111111111111111", "positions_angstrom": [[1.491, 1.993, 8.909], [2.219, 4.191, 10.28], [9.067, 2.102, 5.403], [1.184, 6.389, 14.431], [9.126, 8.83, 7.561], [10.042, 6.28, 14.614], [10.117, 4.784, 8.285], [3.852, 3.66, 6.572], [1.049, 8.034, 7.628], [5.115, 8.539, 10.282], [8.272, 7.332, 5.56], [5.706, 0.946, 8.13], [7.249, 2.252, 9.718], [0.212, 10.206, 8.938], [5.2, 6.271, 7.187], [8.322, 10.027, 5.366], [3.523, 3.583, 8.132], [0.66, 0.946, 9.832], [9.858, 3.382, 10.97], [8.359, 3.419, 11.761], [9.777, 9.092, 12.114], [2.605, 4.09, 5.66], [10.39, 8.672, 8.563], [1.258, 0.234, 11.192], [9.212, 6.352, 12.015], [6.863, 3.194, 10.966], [6.496, 9.107, 10.9], [4.199, 2.01, 11.868], [1.323, 4.971, 6.034], [8.034, 4.657, 5.757], [4.728, 7.453, 6.181], [4.507, 6.543, 8.634], [7.152, 0.854, 8.881], [3.943, 8.838, 6.477], [2.679, 7.724, 10.274], [4.949, 4.838, 6.482], [9.91, 4.549, 9.851], [9.481, 3.463, 7.581], [6.614, 1.457, 5.684], [8.233, 0.871, 7.662], [0.058, 4.29, 5.295], [7.222, 10.181, 9.966], [10.351, 1.001, 13.319], [3.898, 7.895, 9.289], [1.112, 4.947, 7.662], [1.286, 8.006, 6.015], [9.951, 1.882, 10.401], [3.75, 2.052, 10.309], [4.82, 10.1, 6.05], [6.773, 6.34, 7.448], [6.36, 4.672, 10.698], [7.592, 7.902, 11.018], [9.26, 3.594, 5.964], [5.319, 1.043, 6.54], [2.738, 2.99, 9.4], [6.812, 8.332, 15.783], [0.398, 10.24, 12.527], [9.29, 6.03, 7.645], [9.034, 8.709, 5.936], [0.013, 8.662, 5.287], [8.076, 6.075, 6.564], [2.578, 8.879, 5.626], [1.52, 6.485, 5.537], [8.101, 0.973, 6.039], [6.223, 9.427, 12.471], [5.194, 10.237, 13.507], [9.264, 7.764, 11.292], [0.285, 3.836, 12.216], [3.565, 8.89, 8.056], [4.25, 2.17, 6.144], [1.55, 9.543, 13.46], [4.22, 0.45, 12.367], [7.131, 5.506, 22.644], [1.621, 3.07, 16.498], [4.419, 5.743, 22.744], [8.335, 1.636, 18.463], [3.518, 1.558, 17.772], [3.695, 9.901, 20.601], [3.222, 2.9, 12.801], [4.535, 1.84, 22.783], [8.443, 0.391, 22.786], [2.077, 3.533, 19.215], [7.501, 3.913, 19.377], [6.431, 4.182, 17.52], [9.717, 3.309, 14.708], [7.2, 7.433, 21.957], [1.637, 3.699, 21.175], [5.497, 7.456, 23.177], [10.716, 3.623, 22.763], [4.879, 3.497, 16.279], [5.217, 10.242, 17.212], [9.297, 4.758, 13.45], [1.576, 6.892, 12.929], [2.379, 9.748, 15.318], [8.414, 1.516, 20.448], [2.615, 6.817, 19.692], [9.793, 9.213, 22.579], [0.293, 7.75, 19.068], [1.687, 7.059, 17.682], [6.868, 2.14, 17.21], [3.196, 3.683, 17.59], [8.259, 8.191, 23.35], [8.546, 6.316, 20.813], [9.409, 5.242, 22.338], [5.926, 2.089, 21.35], [0.976, 1.538, 17.754], [2.949, 2.249, 21.702], [5.129, 5.53, 20.929], [1.762, 0.246, 19.172], [2.565, 5.155, 22.181], [3.214, 0.132, 22.943], [8.718, 9.146, 20.868], [6.621, 4.011, 21.196], [4.323, 6.414, 12.404], [1.002, 0.548, 15.989], [8.359, 7.699, 17.934], [10.492, 6.902, 22.823], [4.408, 9.069, 22.413], [6.412, 8.591, 17.636], [5.038, 1.439, 16.13], [4.866, 3.79, 23.258], [5.727, 0.15, 22.904], [8.254, 3.43, 22.242], [6.011, 0.716, 14.483], [7.462, 5.44, 13.953], [9.337, 9.061, 18.961], [4.859, 4.165, 18.845], [9.62, 1.934, 22.12], [9.792, 0.25, 18.017], [0.441, 0.485, 22.731], [4.703, 8.228, 18.693], [4.473, 6.227, 19.012], [7.063, 0.25, 21.278], [3.638, 10.058, 18.558], [10.849, 5.715, 17.334], [3.112, 7.483, 22.639], [1.922, 0.353, 21.21], [9.873, 2.797, 18.02], [1.528, 6.96, 21.432], [6.033, 8.904, 21.01], [0.53, 1.954, 20.697], [0.275, 5.246, 20.721], [1.07, 8.929, 21.546], [3.364, 1.006, 15.086], [2.595, 4.994, 12.175], [8.918, 1.659, 14.217], [8.212, 4.894, 16.931], [9.33, 5.524, 18.831], [3.132, 8.278, 12.283], [7.399, 10.145, 18.822], [2.524, 9.027, 17.262], [8.118, 6.686, 15.74], [1.736, 4.857, 14.37], [10.193, 4.039, 16.464], [6.409, 6.172, 12.154], [4.179, 9.144, 14.178], [6.094, 6.294, 17.747], [10.02, 7.792, 9.861], [1.696, 7.476, 15.539], [3.239, 5.752, 17.455], [5.792, 2.453, 11.949], [1.391, 2.502, 14.361]]}, "run_times": ["melt and quench of 2 cells with the learned potential PET-MAD, 64 runs (162 atoms): 1,920 to 5,790 s each on 4 vCPUs (AMD EPYC, Intel Xeon).", "r²SCAN relaxation, 128 runs (162 atoms): 92 to 1,271 s each on 16 vCPUs (AMD EPYC, Intel Xeon).", "HSE06 single point, 4 runs (162 atoms): 438 to 804 s each on 16 vCPUs (AMD EPYC, Intel Xeon)."]}